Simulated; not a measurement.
{"formula": "Na2Mg2WO6", "space_group": "C2/m", "property": "electric field gradients and quadrupole couplings", "method": {"name": "r²SCAN", "program": "dft", "known_error": "In our tests on 74 crystals, 83 quadrupole couplings of various elements lay typically 10% from the measured ones, and within 25% four times in five, though small ones can be far off."}, "notes": ["The gradients are for atoms at rest. Vzz is the tensor's principal value of largest size. A coupling is the size of eQVzz/h, for the isotope's tabulated quadrupole moment Q (Stone, IAEA, INDC(NDS)-0833, 2021). A site's number counts its element's sites in the structure's order.", "Spin–orbit coupling is left out, which can move the gradients at and beside W. In our tests it moved some heavy elements' by next to nothing, and Bi's in Bi₂Se₃ by over half.", "We haven't compared a gradient at W with measurement, so the known error doesn't cover it.", "The remaining notes are on the crystal's structure and ground state.", "In a wide-gap oxide of Ti, V, Nb, Ta, Mo or W, the gap in r²SCAN is typically 0 to 15% below the measured edge of absorption, by our tests."], "values": {"sites": {"Na": {"Vzz_1e21_V_per_m2": -0.93, "asymmetry": 0.4, "Vzz_axis": "at 46° to its shortest bond (to O)", "isotope": "23Na", "quadrupole_coupling_size_MHz": 2.35, "highest_NQR_line_MHz": 1.21}, "Mg": {"Vzz_1e21_V_per_m2": 0.91, "asymmetry": 0.23, "isotope": "25Mg", "quadrupole_coupling_size_MHz": 4.37, "highest_NQR_line_MHz": 1.3}, "W": {"Vzz_1e21_V_per_m2": 14.1, "asymmetry": 0.11}, "O1": {"Vzz_1e21_V_per_m2": 0.8, "asymmetry": 0.27, "isotope": "17O", "quadrupole_coupling_size_MHz": 0.496, "highest_NQR_line_MHz": 0.147}, "O2": {"Vzz_1e21_V_per_m2": -1.11, "asymmetry": 0.63, "isotope": "17O", "quadrupole_coupling_size_MHz": 0.684, "highest_NQR_line_MHz": 0.192}}}, "structure": {"cell": {"a": 5.29, "b": 8.944, "c": 5.755, "beta": 109.2}, "sites": [["Na", "4g", 0, 0.1751, 0], ["Mg", "4h", 0, 0.3362, 0.5], ["W", "2c", 0, 0, 0.5], ["O", "4i", 0.2376, 0, 0.3081], ["O", "8j", 0.2191, 0.1577, 0.6948]], "relaxed_in": "r²SCAN", "starting_structure": "a calculated one from the Alexandria database"}, "ground_state": {"method": "r²SCAN", "program": "dft", "energy_above_hull_meV_per_atom": 74, "magnetic_order": "none"}, "run_times": {"this_property": ["r²SCAN single point with electric field gradients (11 atoms, 294 k-points): 19 s on 4 vCPUs (Intel Xeon)."]}}